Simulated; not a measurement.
{"formula": "Sr2EuSe3", "space_group": "P-3m1", "property": "electric field gradients and quadrupole couplings", "method": {"name": "r²SCAN+rVV10", "program": "dft", "known_error": "In our tests on 74 crystals, none a known magnet or with a U, 83 quadrupole couplings lay typically 10% from the measured ones, but small ones can be far off, and in four salts with nearly degenerate d orbitals Fe's Mössbauer splittings were mostly 1.6 to 3 times too large."}, "notes": ["The gradients are for atoms at rest. Vzz is the tensor's principal value of largest size. A coupling is the size of eQVzz/h, for the isotope's tabulated quadrupole moment Q (Stone, IAEA, INDC(NDS)-0833, 2021). A site's number counts its element's sites in the structure's order.", "Spin–orbit coupling is left out, which can move the gradients at and beside Eu. In our tests it moved some heavy elements' by next to nothing, and Bi's in Bi₂Se₃ by over half.", "We haven't compared a gradient at Eu with measurement, so the known error doesn't cover it.", "The gradients are those of the magnetic state, whose order, uneven filling of the orbitals or slight distortion can give a site a gradient or an asymmetry that the structure's symmetry forbids. Where it makes a site's atoms differ, the largest is given. An NQR line leaves out the hyperfine field of that order, which would split it.", "The remaining notes are on the crystal's structure and ground state.", "r²SCAN can make the volume of a compound of divalent Eu 5% too small."], "caution": "Some of these results are doubtful; see the notes after them.", "values": {"sites": {"Sr": {"Vzz_1e21_V_per_m2": -0.25, "asymmetry": 0.0, "isotope": "87Sr", "quadrupole_coupling_size_MHz": 1.82, "highest_NQR_line_MHz": 0.303}, "Eu": {"Vzz_1e21_V_per_m2": 0.79, "asymmetry": 0.0, "Vzz_axis": "along c", "isotope": "151Eu", "quadrupole_coupling_size_MHz": 17.3, "highest_NQR_line_MHz": 5.19}, "Se1": {"Vzz_1e21_V_per_m2": 0.58, "asymmetry": 0.0}, "Se2": {"Vzz_1e21_V_per_m2": -0.29, "asymmetry": 0.0}}}, "structure": {"cell": {"a": 4.378, "c": 10.739}, "sites": [["Sr", "2d", "1/3", "2/3", 0.3315], ["Eu", "1a", 0, 0, 0], ["Se", "1b", 0, 0, 0.5], ["Se", "2d", "1/3", "2/3", 0.8379]], "relaxed_in": "r²SCAN+rVV10", "starting_structure": "a calculated one from the Open Quantum Materials Database"}, "ground_state": {"method": "r²SCAN+rVV10", "program": "dft", "energy_above_hull_meV_per_atom": 8, "magnetic_order": "ferromagnetic", "kind_of_order_is_decided_in_this_method": false}, "notes_on_the_results": {"notes": ["At Sr, Se1 and Se2, a coarser mesh of k-points may change the gradient by up to a quarter, or by 0.04 × 10²¹ V/m² where it is small.", "The remaining notes are on the crystal's structure and ground state.", "The magnetic order is undecided, since the lowest states are too close to rank with confidence.", "r²SCAN puts europium's filled 4f states too high, which often closes a gap, and then makes its magnetic order unreliable. In that functional the crystal's electrons nearly fill whole bands, so the real one may well be a semiconductor.", "r²SCAN+rVV10 can choose the wrong magnetic order in a metal."]}, "run_times": {"this_property": ["r²SCAN+rVV10 single point with electric field gradients, 2 runs (6 atoms, spin-polarised): 36 s (1,125 k-points) and 2.1 min (2,888 k-points) on 16 vCPUs (Intel Xeon)."]}}